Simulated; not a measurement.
{"formula": "ZnGaAlS4", "space_group": "I-4", "property": "lattice thermal conductivity", "of": {"temperature_K": 600}, "method": {"name": "the phonons' Boltzmann equation with three-phonon, four-phonon and isotope scattering, and wave-like tunnelling between branches, on forces from r²SCAN", "program": "The DFT code, phono3py 4.13 and FourPhonon 1.3, with our own scripts for the force constants", "known_error": "In our test of r²SCAN near 300 K on 44 crystals that are bonded in three dimensions, it lay typically 13% above single crystals' measured values and 50% above polycrystals', and one in ten was off by a factor of 2."}, "notes": ["Ga and Al are ordered here on sites with like surroundings, over which a real sample may mix them at random. The conductivity is the ordered model's. Scattering by disorder is left out, so the disordered alloy's may be several times lower, above all where it mixes unlike masses.", "The conductivity is a mean over directions, for the perfect lattice as it is at 0 K, whether or not that survives to this temperature.", "The force constants were fitted to the forces in 206 randomly displaced supercells, with Born charges found by perturbation theory with r²SCAN.", "The strongest bonds set the cubic forces' share, which says little of a loosely held atom.", "The carriers' medians are weighted by the heat that each mode carries, and that of the free path needn't be the product of the other two. These medians follow whichever modes still carry the heat, so more scattering can raise them.", "Branches are counted from the lowest at each wavevector.", "The phonons' mesh has 1,694 wavevectors, and a listed mode's share of the heat is that of all its equivalent wavevectors together. The modes nearest Γ also stand for the longer waves that the mesh misses, so their shares, and those of the lowest frequencies, depend on the mesh.", "Tunnelling between branches is in the conductivity, and is left out of the shares of the heat and of the medians.", "Wavevectors q are in the reciprocal axes of the conventional cell.", "The remaining notes are on the crystal's structure and ground state.", "The gap in r²SCAN is typically 20 to 30% too narrow, by our tests."], "structure": {"cell": {"a": 5.311, "c": 10.383}, "sites": [["Zn", "2a", 0, 0, 0], ["Ga", "2c", 0, 0.5, 0.25], ["Al", "2b", 0, 0, 0.5], ["S", "8g", 0.2406, 0.2466, 0.6284]], "relaxed_in": "r²SCAN", "starting_structure": "a calculated one from the Materials Project"}, "values": {"conductivity_W_per_m_K": 6.0, "conductivity_by_axis_W_per_m_K": {"a": 5.5, "b": 5.5, "c": 7.0}, "isotopically_pure_conductivity_W_per_m_K": 6.1, "conductivity_in_100_nm_grains_W_per_m_K": 3.3, "conductivity_by_axis_within_one_100_nm_grain_W_per_m_K": {"a": 3.0, "b": 3.0, "c": 3.9}, "frequency_below_which_heat_is_carried_in_100_nm_grains_cm-1": {"50%": 60, "90%": 101}, "percent_of_heat_by_the_lowest_three_branches_in_100_nm_grains": 89, "lattice_thermal_diffusivity_mm2_per_s": 3.1, "isochoric_heat_capacity_MJ_per_m3_K": 1.91, "heat_carriers": {"median_free_path_nm": 89, "median_speed_km_per_s": 3.0, "median_lifetime_ps": 26, "percent_of_heat_capacity_that_carries_half_the_heat": 0.69}, "frequency_below_which_heat_is_carried_cm-1": {"50%": 47, "90%": 83}, "percent_of_heat_by_frequency_cm-1": {"0 to 20": 9, "20 to 40": 30, "40 to 60": 28, "60 to 80": 20, "80 to 100": 7, "100 to 120": 2, "over 120": 4}, "percent_of_heat_by_branch": {"1": 38, "2": 29, "3": 27, "4": 1, "5": 1, "6": 1, "7 to 21": 2}, "modes_that_carry_the_most_heat": [{"branch": 3, "at": "q = (1/11, 0, 1/7)", "equivalent_wavevectors": 8, "frequency_cm-1": 40, "speed_km_per_s": 5.2, "lifetime_ps": 44, "percent_of_heat": 4.4}, {"branch": 3, "at": "q = (1/11, 0, 0)", "equivalent_wavevectors": 4, "frequency_cm-1": 26, "speed_km_per_s": 4.5, "lifetime_ps": 91, "percent_of_heat": 4.3}, {"branch": 1, "at": "q = (1/11, 0, 1/7)", "equivalent_wavevectors": 8, "frequency_cm-1": 18, "speed_km_per_s": 2.5, "lifetime_ps": 140, "percent_of_heat": 3.1}, {"branch": 2, "at": "q = (1/11, 0, 0)", "equivalent_wavevectors": 4, "frequency_cm-1": 20, "speed_km_per_s": 3.5, "lifetime_ps": 84, "percent_of_heat": 2.4}, {"branch": 1, "at": "q = (1/11, 0, 0)", "equivalent_wavevectors": 4, "frequency_cm-1": 19, "speed_km_per_s": 3.3, "lifetime_ps": 90, "percent_of_heat": 2.3}, {"branch": 3, "at": "q = (0, 0, 1/7)", "equivalent_wavevectors": 2, "frequency_cm-1": 23, "speed_km_per_s": 4.9, "lifetime_ps": 110, "percent_of_heat": 2.1}, {"branch": 3, "at": "q = (1/11, 1/11, 0)", "equivalent_wavevectors": 4, "frequency_cm-1": 41, "speed_km_per_s": 4.8, "lifetime_ps": 40, "percent_of_heat": 1.7}, {"branch": 3, "at": "q = (1/11, 1/11, 1/7)", "equivalent_wavevectors": 8, "frequency_cm-1": 53, "speed_km_per_s": 5.2, "lifetime_ps": 20, "percent_of_heat": 1.7}], "heat_capacity_weighted_anharmonic_linewidth_percent_of_frequency": 2.0, "cubic_forces_at_classical_thermal_displacements_percent_of_harmonic": 25, "four_phonon_percent_of_heat_carrying_phonons_scattering": 13, "tunnelling_percent_of_conductivity": 2}, "ground_state": {"method": "r²SCAN", "program": "dft", "energy_above_hull_meV_per_atom": 3, "magnetic_order": "none"}, "notes_on_the_results": {"notes": ["The conductivity would be 15% higher without four-phonon scattering, and unchanged in the relaxation-time approximation.", "Our own correction for the longest sound waves, which phono3py's mesh samples poorly, gives 12% of the conductivity.", "The grains' walls are taken to scatter every phonon. The conductivity in grains includes 0.12 W/(m K) of tunnelling, which was calculated again with the walls' scattering added to the modes' widths. The values by axis within one grain include tunnelling.", "By the fitted force constants, the lowest optical mode at Γ is 111 cm⁻¹, moving the atoms mostly perpendicular to c, with 46% of its kinetic energy on Zn, 30% on S and 23% on Ga; and the lowest mode of the waves that double the cell, at q = (1/2, 0, 1/2), is 66 cm⁻¹, with 34% of its kinetic energy on S, 31% on Ga and 29% on Zn. A mode can be low because its atoms are heavy, so these shares needn't show which atom is held most loosely.", "A separate calculation of its harmonic spectrum, by frozen waves, found no imaginary mode at its own wavevectors."]}, "run_times": {"this_property": ["Drawing of randomly displaced supercells: 1 s on 4 vCPUs (Intel Xeon).", "r²SCAN single point, 52 runs: from 5 s (35 atoms, 12 k-points) to 15 s (35 atoms, 24 k-points) on 16 vCPUs, summing to 6.8 min.", "r²SCAN single point, 158 runs: from 8 s (21 atoms, 12 k-points) to 24 s (35 atoms, 2×2×2 k-mesh) on 4 vCPUs (AMD EPYC), summing to 39 min.", "r²SCAN DFPT permittivity and Born charges with their ground state (7 atoms, 75 k-points, further k-points of its own for the field's response): 26 s on 4 vCPUs (AMD EPYC).", "phono3py and FourPhonon, phonon Boltzmann transport with three-phonon scattering and randomly sampled four-phonon processes, after a fit of force constants to given forces (7 atoms, 1,694 three-phonon q-points): 4.6 min on 16 vCPUs (AMD EPYC).", "Together these used 5.6 vCPU-hours."]}}